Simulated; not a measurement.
{"title": "NH₂* → NH₂(g), at a surface C atom on otherwise H-covered 4H-SiC(000-1)", "sort": "desorption of a radical", "process": "epitaxy on 4H-SiC from the vapour, or its doping, pretreatment or contamination", "equation": "NH₂* → NH₂(g)", "surface": "H-covered 4H-SiC(000-1): the face that ends in C. Each dangling bond bears H, except at the reacting site. The site is two neighbouring top atoms (C and C), of which the first bears NH₂ and the second H. The step takes place at the first of those two atoms. In the equation, * marks a group on the surface.", "series": [{"series": "desorption of a radical, as the reaction changes (crystal: 4H-SiC; face: (000-1); cover of the other sites: H; other atom's group: H; at a surface C atom)", "what_changes": "the reaction", "here": "NH₂* → NH₂(g)"}, {"series": "desorption of a radical, as the face changes (reaction: NH₂* → NH₂(g); crystal: 4H-SiC; cover of the other sites: H; other atom's group: H)", "what_changes": "the face", "here": "(000-1), at a surface C atom"}], "method": {"slab": "The slab has 8 atomic layers, and was built at the bulk's r²SCAN+rVV10 lattice constants. Its lowest two layers are held, as is the underside's ending of H. The top's reconstruction and cover were chosen, and weren't tested against others. For this record DFT relaxed all but the 36 held atoms of the slab's 122 (Si₄₈C₄₈H₂₅N), in a periodic cell of 10.65 by 10.65 Å at 120° (0.98 nm²) that is 25 Å high.", "dft": "Plane-wave PAW DFT in our DFT code, with a cutoff of 510 eV (around which the plane waves fade out), a 2×2 mesh of k-points shifted from Γ by 0.5 and 0.5 of a step, Gaussian smearing of 0.02 eV and a dipole correction. Each gas is one molecule in a box, at the same cutoff. Structures were converged on r²SCAN+rVV10's own forces, to 0.03 eV/Å unless a doubt says otherwise, by our optimiser, in which a learned potential only chooses the next point. Each energy is then a single point with a search for lower electronic states, magnetic ones included. The values in HSE06-D3(BJ), rev-vdW-DF2, RPBE and ωB97M-V are such single points on r²SCAN+rVV10's structures, and not those methods' own minima or saddles. RPBE has no dispersion term, so can put a state that dispersion binds, as it does a large adsorbed molecule, far too high.", "search": "Where a state's sites or forms were searched, that was done with the potential PET-MAD (PET-MAD-S 1.6, learned from r²SCAN without spin), with D3(BJ) added. DFT relaxed the lowest few, and its lowest is given, passing over any that were seen to have split or swapped atoms. A lower form may exist."}, "known_errors": ["Too few measurements were found to check this sort of step. Against the measured barrier to methyl's desorption from GaAs(001), whose face and coverage needn't be ours, r²SCAN+rVV10 was 0.37 eV too low (19% of its size). On the same structures the error was 0.26 eV (13%) in HSE06-D3(BJ), 0.36 eV (18%) in rev-vdW-DF2, 0.74 eV (38%) in RPBE.", "On our structures, mostly of non-metals, VASP's single points repeated 133 of r²SCAN+rVV10's barriers to 0.008 eV on average (1% of their mean size), and 159 reaction energies to 0.012 eV (1%). A finer k-mesh moved such values by under 0.01 eV on average (under 1%), and by 0.17 eV at most.", "Energies are electronic ones, extrapolated to no smearing, with no zero-point, thermal or entropy terms and no spin–orbit coupling. They hold for this slab and coverage, and the slab's size wasn't varied for this case."], "values": [{"quantity": "desorption energy", "definition": "The energy that it takes to break the C–N bond and carry the radical to the gas, with the surface relaxed before and after. No path between the two was calculated.", "eV": {"r²SCAN+rVV10": 3.31, "HSE06-D3(BJ)": 3.52, "rev-vdW-DF2": 3.59, "RPBE": 2.97, "ωB97M-V": 3.71}, "agreement": "The slab's 4 methods with dispersion agree on the sign, and span 0.40 eV, or 12% of r²SCAN+rVV10's value. RPBE, without dispersion, has the same sign as r²SCAN+rVV10."}], "states": {"about": "All of these are r²SCAN+rVV10's, unless a key names another method. An atom's number is its place in the cell, and a bonded neighbour is any atom within about 1.3 times the sum of the covalent radii, which at a saddle can be a mere contact. Atoms' moments are Hirshfeld's. A slab's gap and edges are those of the whole thin slab at its k-points, surface states and underside included, so they aren't the material's own. Those points omit Γ, so they can overstate even the slab's gap, and serve only to compare states. Where a molecule has no bound empty level, its LUMO is a state of its box. The dipole is the whole cell's, and is positive where its positive end is on top.", "each": [{"state": "the surface before", "formula": "Si₄₈C₄₈H₂₅N", "forms_relaxed_by_dft": 2, "bonded_neighbours_Å": {"C6": "N120 1.50, Si20 1.89, Si16 1.89, Si17 1.89", "N120": "H121 1.02, H122 1.02, C6 1.50"}, "bader_charges_e": {"C6": -1.82, "N120": -1.02}, "gap_eV": {"r²SCAN+rVV10": 3.2, "HSE06-D3(BJ)": 3.78}, "band_edges_from_the_vacuum_eV": {"r²SCAN+rVV10": {"highest_filled": -4.28, "lowest_empty": -1.08}, "HSE06-D3(BJ)": {"highest_filled": -4.66, "lowest_empty": -0.88}}, "dipole_e_Å": 1.05, "positions_Å": "C6 3.55 3.07 15.68; Si16 4.45 1.54 15.04; Si17 1.77 3.08 15.03; Si20 4.45 4.61 15.04; N120 3.61 3.07 17.17; H121 3.14 3.90 17.54; H122 3.09 2.28 17.54"}, {"state": "the surface after", "formula": "Si₄₈C₄₈H₂₃", "forms_relaxed_by_dft": 2, "bonded_neighbours_Å": {"C6": "Si16 1.84, Si17 1.84, Si20 1.84"}, "bader_charges_e": {"C6": -2.32}, "moments_muB": {"cell": 1.0, "C6": 0.59}, "gap_eV": {"r²SCAN+rVV10": 1.29, "HSE06-D3(BJ)": 1.94}, "band_edges_from_the_vacuum_eV": {"r²SCAN+rVV10": {"highest_filled": -4.27, "lowest_empty": -2.98}, "HSE06-D3(BJ)": {"highest_filled": -4.63, "lowest_empty": -2.7}}, "dipole_e_Å": 1.06, "positions_Å": "C6 3.55 3.08 15.49; Si16 4.44 1.53 15.05; Si17 1.76 3.07 15.05; Si20 4.44 4.62 15.05"}, {"state": "NH₂ in the gas", "formula": "NH₂", "bonded_neighbours_Å": {"N1": "H3 1.03, H2 1.03"}, "bader_charges_e": {"N1": -0.67}, "moments_muB": {"molecule": 1.0, "N1": 0.9}, "homo_lumo_gap_eV": {"r²SCAN+rVV10": 3.94, "HSE06-D3(BJ)": 5.17}}]}, "run_times": ["relaxations with the learned potential PET-MAD and D3(BJ), 2 runs (119 to 122 atoms): 25 to 30 s each on 8 vCPUs (Intel Xeon).", "r²SCAN+rVV10 relaxation in our DFT code, with the learned potential PET-MAD choosing the steps, 4 runs (119 to 122 atoms): 41 to 180 s each on 16 vCPUs (AMD EPYC).", "r²SCAN+rVV10 single point in our DFT code, with a search for lower electronic states, 4 runs (119 to 122 atoms): 76 to 94 s each on 16 vCPUs (AMD EPYC).", "rev-vdW-DF2 single point in our DFT code, with a search for lower electronic states, 2 runs (119 to 122 atoms): 53 to 55 s each on 16 vCPUs (AMD EPYC).", "RPBE single point in our DFT code, with a search for lower electronic states, 2 runs (119 to 122 atoms): 35 to 49 s each on 16 vCPUs (AMD EPYC).", "HSE06-D3(BJ) single point in our DFT code, with a search for lower electronic states (122 atoms): 440 s on 16 vCPUs (AMD EPYC).", "ωB97M-V single point in our DFT code, with a search for lower electronic states (122 atoms): 1,298 s on 16 vCPUs (AMD EPYC).", "HSE06-D3(BJ) single point in our DFT code, with a search for lower electronic states (119 atoms): 13 s on one H200.", "ωB97M-V single point in our DFT code, with a search for lower electronic states (119 atoms): 35 s on one H200.", "r²SCAN+rVV10 relaxation of a molecule in our DFT code, with the learned potential PET-MAD choosing the steps (3 atoms): 79 s on 8 vCPUs (Intel Xeon).", "r²SCAN+rVV10 single point of a molecule in our DFT code, with a search for lower electronic states (3 atoms): 37 s on 8 vCPUs (Intel Xeon).", "rev-vdW-DF2 single point of a molecule in our DFT code, with a search for lower electronic states (3 atoms): 15 s on 8 vCPUs (AMD EPYC).", "RPBE single point of a molecule in our DFT code, with a search for lower electronic states (3 atoms): 31 s on 8 vCPUs (Intel Xeon).", "HSE06-D3(BJ) single point of a molecule in our DFT code, with a search for lower electronic states (3 atoms): 20 s on 8 vCPUs (Intel Xeon).", "ωB97M-V single point of a molecule in our DFT code, with a search for lower electronic states (3 atoms): 83 s on 8 vCPUs (Intel Xeon)."]}